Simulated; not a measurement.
{"formula": "Ag7O8(NO3)", "space_group": "Fmm2", "property": "band gap", "method": {"name": "HSE06, without phonons or spin–orbit coupling", "program": "dft", "known_error": "In our tests HSE06 closed several narrow gaps, of up to 0.3 eV, and an optical one of 0.75 eV. A zero can also be false where the real crystal has a lower symmetry."}, "notes": ["The calculation keeps the crystal's symmetry, so it could miss a gap that needs orbitals or charges to order, or atoms to pair."], "caution": "The crystal's structure or ground state is in some doubt; see the notes after the results.", "structure": {"cell": {"a": 9.628, "b": 9.976, "c": 10.059}, "sites": [["Ag", "4a", 0, 0, 0], ["Ag", "8b", 0.25, 0.25, 0.0017], ["Ag", "8c", 0, 0.2469, 0.7479], ["Ag", "8d", 0.2467, 0, 0.2533], ["N", "4a", 0, 0, 0.5207], ["O", "4a", 0, 0, 0.6455], ["O", "8c", 0, 0.1091, 0.4599], ["O", "16e", 0.1427, 0.139, 0.1399], ["O", "16e", 0.145, 0.1391, 0.8628]], "relaxed_in": "r²SCAN", "starting_structure": "a calculated one from the Materials Project"}, "values": {"band_gap_eV": 0.0}, "ground_state": {"method": "r²SCAN", "program": "dft", "energy_above_hull_meV_per_atom": 2, "band_gap_eV": 0.0, "magnetic_order": "none"}, "notes_on_the_results": {"notes": ["The remaining notes are on the crystal's structure and ground state.", "Learned potentials relaxed some other structures of this formula and put them higher, and DFT didn't calculate them, so one may still be lower.", "By the formula's charges, there are holes on its Ag or its anions, which r²SCAN may spread too far. So the real crystal may have moments or a gap, as most other salts with such holes do in our calculations."]}, "run_times": {"this_property": ["HSE06 single point with band energies (19 atoms, 4×4×4 k-mesh, bands at 8 k-points): 69 s on 16 vCPUs (AMD EPYC).", "HSE06 single point (19 atoms, 4×4×4 k-mesh): 76 s on 16 vCPUs (AMD EPYC).", "Together these used 39 vCPU-minutes."]}}